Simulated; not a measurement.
{"fragment": "NiCp", "formula": "NiC5H5", "covered_by": "I*, 2 in the cell, or 2.1 a nm²", "abbreviations": {"Cp": "cyclopentadienyl, C5H5"}, "face": "NiAl(110)", "about": "Part of a network of reactions for the thermal atomic layer deposition of NiAl on itself. The slab was cut from the crystal at rev-vdW-DF2's lattice (a = 2.881 Å), and is 6.2 Å thick, with its lowest 50% of atoms held and Al and Ni outermost. In rev-vdW-DF2 it had the lowest surface energy of 8 endings of 5 low-index faces that aren't polar, each in its smallest cell, at chemical potentials midway between those of the film's equilibria with its two neighbouring solids. In rev-vdW-DF2's tests of this slab with Cl, CO and an adatom, a finer k-mesh than the energies' moved an energy of adsorption by up to 0.02 eV (1.2%), a wider cell (where the site was the same) by 0.01 eV (1.1%), and more held layers by 0.04 eV (2.9%), where the percentages are of those energies' mean size.", "method": "Plane-wave PAW DFT in our DFT code. rev-vdW-DF2 made the structures and vibrations, from starts that learned potentials proposed, and r²SCAN+rVV10, optB88-vdW and RPBE are single points on those structures. optB88-vdW is close kin to rev-vdW-DF2, so their agreement shows little. RPBE has no dispersion, so it binds large fragments too weakly, to the slab and to each other. A star marks what is adsorbed. Energies are electronic, with no zero-point energy unless they say so. PET-MAD ran with D3 dispersion. The slab is Al32Ni32, with its lowest 32 atoms held, in a cell of 0.94 nm² by 22.5 Å, with a dipole correction. Its k-mesh is 2×2 shifted for structures and 3×3 for energies, which are extrapolated from a Gaussian smearing of 0.2 eV. Each energy had a search for lower electronic states. rev-vdW-DF2's also tested for a magnet, and the other methods have spin only where it found one. In a bond or a structure the slab's atoms are marked (s) and the layer's (l), and z is from the slab's highest atom under the layer alone. Atoms count as bonded within 1.22 times the sum of their covalent radii plus 0.1 Å, and hollows of different stacking aren't told apart. Wavenumbers are with the slab held still, so by the reduced mass the stretch of a bond to one of its atoms is too low, by up to about half where that atom is much the lighter. The layer is held still too, so the stretch of a heavy atom's bond to one of its light atoms can be several times too low. The layer's copies are spectators, and whatever the equation names is added to them. Every structure has that same count, which stay whole on the slab but are arranged anew, and its energy is taken against the layer alone, as its own search arranged it, which needn't be the lowest way. What is added can squeeze the spectators into the rest of a small cell, which can cost more than on a wide face at this coverage. Only a metal atom that is added, bare or in a complex, may bond to spectators, and not if one of its ligands is their like. Any other bond to one counts as another species, and so as another step. Whether such a layer would form, or last at a process's temperature, isn't tested here.", "the_layer_alone_in_rev-vdW-DF2": {"copies_by_their_bonds": {"I to 2 Al and 2 Ni": 2}}, "known_errors": ["Against 9 binding energies of H, O and small molecules on Ru, Rh and Ir, derived from measurements, the mean absolute error was 0.33 eV (29% of the mean size) in rev-vdW-DF2, 0.49 (43%) in r²SCAN+rVV10, 0.33 (29%) in optB88-vdW and 0.29 (25%) in RPBE. In rev-vdW-DF2, all of them were too strong. RPBE's error is mostly that of NH₃ and two alkanes, which it binds too weakly or not at all. In rev-vdW-DF2, 7 differences between them of over 0.2 eV (0.61 on average) were 25% off, and 100% had the right sign. So rev-vdW-DF2 missed our pass mark (0.2 eV and 25%, with differences under 50% off and 85% right in sign). Trends between faces are barely tested. No measured case had a halogen, a precursor or a large ligand, or was on Mo or a compound.", "In all 26 whole reactions that were checked against tabulated enthalpies (of metal halides, carbonyls and RuO₄), all four methods put the way from the gaseous precursor to the film too far uphill, by a mean 1.6 to 1.9 eV a molecule (47% to 57% of the mean size). Their spread doesn't show this error, and how it's shared among the steps is unknown.", "That check is of clean faces. Among spectators only two values were checked, water's binding among O on Ru and CO's barrier to burning among O on Rh (with 0.44 of a layer, against the measured 0.5), and the mean absolute error was 0.18 eV (20% of the mean size) in rev-vdW-DF2, 0.33 (37%) in r²SCAN+rVV10, 0.18 (21%) in optB88-vdW and 0.27 (30%) in RPBE. These are too few for a pass.", "A lower arrangement may exist. A fragment that is no step's reactant has seldom had such a start.", "Of 161 random states and tops on covered faces, a search twice as long from another seed found one lower by over 0.1 eV for 29 (18%), by 1.12 eV at most, and only a higher one for 25. It found one for 1 of the 2 that had none.", "In 14 random cases with no spin in the narrower cells, VASP's r²SCAN+rVV10 gave the saddles' heights over their two ends within 0.008 eV of this program's on average (1.0% of their mean size), and 0.04 eV at worst."], "search": "The learned potential PET-MAD relaxed 56 starts, and then 48 changes to the lowest. Another learned potential relaxed the lowest again. DFT relaxed 3 of the proposed structures.", "reaction": "Ni(solid) + 5 CH4(g) → Ni(Cp)* + 7.5 H2(g)", "its_energy_eV": {"covered": {"rev-vdW-DF2": 4.85, "r²SCAN+rVV10": 5.51, "optB88-vdW": 4.79, "RPBE": 6.22, "range": "1.43 eV, 27% of their mean size (0.72 eV without RPBE)", "signs": "agree"}, "clean": {"rev-vdW-DF2": 4.96, "r²SCAN+rVV10": 5.62, "optB88-vdW": 4.93, "RPBE": 6.16}}, "rise_from_the_clean_face_eV": {"rev-vdW-DF2": -0.11, "r²SCAN+rVV10": -0.11, "optB88-vdW": -0.14, "RPBE": 0.06, "range": "0.20 eV, 190% of their mean size (0.03 eV without RPBE)", "signs": "differ, but only by RPBE's"}, "in_rev-vdW-DF2": {"bonded": "Ni to 2 Al and 2 Ni", "bonded_on_the_clean_face": "Ni to 2 Al and 2 Ni", "bonds_to_the_slab_Å": {"Ni1–Ni(s)": [2.41, 2.41], "Ni1–Al(s)": [2.46, 2.47]}, "own_bonds_Å": {"Ni1–C2": 2.11, "Ni1–C4": 2.11, "C2–C4": 1.43, "Ni1–C6": 2.11, "C4–C6": 1.43, "Ni1–C8": 2.11, "C6–C8": 1.43, "Ni1–C10": 2.11, "C2–C10": 1.43, "C8–C10": 1.43}, "bader_charge_e": -0.61, "bader_charges_e": {"Ni1": -0.35, "C2": -0.12, "C4": -0.1, "C6": -0.1, "C8": -0.1, "C10": -0.1}, "work_function_eV": {"the_layer_alone": 4.53, "with_it": 4.34}, "wavenumbers_cm-1": "54 69 75 128 138 139 290 301 359 565 567 784 792 795 811 811 871 874 988 990 1034 1037 1106 1240 1321 1326 1401 1402 3127 3132 3141 3145 3152", "to_the_nearest_spectators_Å": ["H9–I(l) 3.13", "H7–I(l) 3.15"], "structure_Å": "Ni1 0.00 0.00 1.59; C2 1.09 -0.73 3.25; H3 2.00 -1.33 3.23; C4 -0.25 -1.23 3.29; H5 -0.55 -2.27 3.27; C6 -1.14 -0.11 3.37; H7 -2.22 -0.16 3.42; C8 -0.35 1.08 3.37; H9 -0.73 2.10 3.43; C10 1.02 0.70 3.30; H11 1.87 1.38 3.28; Al(s) -1.59 1.13 0.08; Al(s) 1.57 -1.10 0.05; Ni(s) 0.92 1.34 -0.19; Ni(s) -0.95 -1.31 -0.20; I(l) -1.73 4.77 2.13; I(l) -5.09 0.07 2.13"}, "run_times": ["a search for a fragment's layers with the learned potential PET-MAD (74 atoms): 964 s on 16 vCPUs (AMD EPYC).", "anneals by molecular dynamics, and relaxations with a learned potential, and not DFT (66 atoms): 77 s on one shared H100.", "relaxations with a learned potential, and not DFT, 2 runs (66 to 77 atoms): 1 to 2 s each on one shared H100.", "rev-vdW-DF2 relaxation of a slab in our DFT code, 8 runs (66 to 77 atoms): 34 to 269 s each on 16 vCPUs (AMD EPYC, Intel Xeon).", "rev-vdW-DF2 single point on a slab in our DFT code, with a search for lower electronic states, 3 runs (66 to 77 atoms): 47 to 203 s each on 16 vCPUs (AMD EPYC, Intel Xeon).", "a search for a fragment's poses with the learned potential PET-MAD (75 atoms): 153 s on 16 vCPUs (AMD EPYC).", "a search for a fragment's poses among spectators with the learned potential PET-MAD (77 atoms): 278 s on 16 vCPUs (Intel Xeon).", "r²SCAN+rVV10 single point on a slab in our DFT code, with a search for lower electronic states, 2 runs (66 to 77 atoms): 113 to 186 s each on 16 vCPUs (AMD EPYC, Intel Xeon).", "optB88-vdW single point on a slab in our DFT code, with a search for lower electronic states, 2 runs (66 to 77 atoms): 27 to 38 s each on 16 vCPUs (AMD EPYC).", "RPBE single point on a slab in our DFT code, with a search for lower electronic states, 2 runs (66 to 77 atoms): 27 to 31 s each on 16 vCPUs (AMD EPYC, Intel Xeon).", "rev-vdW-DF2 force constants of an adsorbate by finite differences in our DFT code, 2 runs (77 atoms): 473 to 1,061 s each on 16 vCPUs (Intel Xeon)."]}